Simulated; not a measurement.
{"molecule": "Sc(vinyl)Cl2", "what": "How dichloro(vinyl)scandium ionises, takes up an electron and breaks into ions, in the gas", "formula": "C2H3Cl2Sc", "ligands": {"vinyl": "vinyl"}, "about": "Each species is calculated as one molecule in vacuum, in its lowest form found. Molecules are chosen to fill series, and some have never been made.", "note": "Sc(vinyl)Cl2 has 1 further Sc–C contact at a bonding distance (2.43 Å) and 1 further Sc–H contact at a bonding distance (2.16 Å).", "series": ["The ions of M(vinyl)Cl2, in the gas", "The ions of ScCl2X, in the gas", "The ions of Sc(vinyl)₃₋ₙClₙ, in the gas", "Ions by the loss of vinyl from M(vinyl)Cl2, in the gas", "Ions by the loss of X from ScCl2X, in the gas", "Ions by the loss of Cl from M(vinyl)Cl2, in the gas", "Ions by the loss of Cl from ScCl2X, in the gas"], "method": {"program": "PySCF 2.15.1, with density fitting. Our own code converges most of its orbitals, by direct minimisation, moves the atoms, and does some of its sums in a faster order.", "structures": "Relaxed in ωB97X-D3(BJ) and def2-TZVP (def2-SVP on C and H past 12 atoms), with core potentials beyond Kr, and with diffuse s and p functions for an anion. Differences of its forces gave the harmonic vibrations. Hirshfeld's charges and spins rest on spherical, spin-restricted Hartree–Fock atoms in their ground configurations, with fractional fillings.", "search": "A neutral's shapes, conformers and spins were searched with the learned potential OrbMol-v2, and then with DFT. Each ion was relaxed in its likely spins, first in def2-SVP, from the neutral's structure, from forms that the potential proposed and, with up to 8 atoms, from stretched and bent ones. It's the lowest form that any start reached, even if its bonds changed. Other isomers weren't searched for, and may lie lower. For Sc(vinyl)Cl2⁻, a low form with other bonds that the search had passed over was then tried in ωB97M-V. Whatever its spin, such a further form is given only if, with the shared terms, it's over 0.05 eV below the first in ωB97M-V, and below it in another functional too.", "energies": "Differences of single points on those structures, with all electrons and scalar relativity (X2C), in x2c-TZVPPall with diffuse s, p and d functions (on H, x2c-TZVPall with a diffuse s). Each electronic state is the lowest found in ωB97X-D3(BJ), and the other methods start from it. Open shells are unrestricted, and so is a singlet where that was found to lower it. The main method is ωB97M-V, whose VV10 term is added after convergence, and B2GP-PLYP is a double hybrid. Each species has the spin that is lowest in ωB97M-V, unless all three other functionals put another lower. PBE0, and r²SCAN more so, tend to spread a hole or an extra electron too widely, which makes such ions too stable. An anion counts only if it holds its electron, in ωB97M-V and at its own structure, since the energy of one that doesn't depends on the basis.", "CCSD(T)": "On BHandHLYP's determinant of the same state, in x2c-QZVPPall with diffuse s to f functions (on H, x2c-TZVPPall with diffuse s and p). The empty orbitals are cut to the natural ones with fillings over about 10⁻⁴, and MP2 adds the rest. The valence is correlated, with the outer core of groups 1 to 12 and the filled d shell of groups 13 and 14. It isn't extrapolated to a complete basis.", "shared_terms": "Every method's value includes the same spin–orbit shift, from two-component X2C with Boettger's screening, in a split-valence basis, with 30% exact and 70% non-collinear Slater exchange, whose spin part is scaled where a transition metal's spin would otherwise change. In tests that scaling itself lowered a state by up to 0.14 eV (2% of an ionisation energy), and which states had it isn't recorded. The shift can also miss much of a degenerate level's lowering, which matters most in small radicals of heavy metals. Adiabatic values and thresholds are for 0 K, with the same unscaled zero-point energies. Vertical ones have none. An affinity is positive where the anion lies below the neutral.", "neutrals_whose_search_was_refined_in_PBE0-D3(BJ)_in_dft": ["Sc(vinyl)Cl2", "ScCl2", "C2H3"]}, "checks_against_measurements": ["On 24 measured vertical ionisation energies of transition metals' compounds (d⁰ and d¹⁰ halides and oxides, metallocenes and two carbonyls), ωB97M-V is off by a mean of 0.22 eV (2.3%), which passes the limit of 5% that was set beforehand, as do its trends. It had no case like this one, so this counts as unchecked.", "On 23 measured adiabatic ionisation energies of transition metals' compounds (small oxides, carbonyls, Cp compounds and three monofluorides), ωB97M-V is off by a mean of 0.22 eV (2.9%), which passes the limit of 5% that was set beforehand, as do its trends. It had no case like this one, so this counts as unchecked.", "On 36 measured adiabatic electron affinities of transition metals' compounds (mostly oxides and carbonyls, with only two halides), ωB97M-V is off by a mean of 0.20 eV (9.8%), which passes the limit of 12% that was set beforehand, as do its trends. It had no case like this one, so this counts as unchecked.", "On 14 measured vertical detachment energies (two thirds of them of metal halides' closed-shell anions), ωB97M-V is off by a mean of 0.13 eV (2.7%), but that is too few to judge. It gave no value for 1 more. Its mean signed error is -2.0%, and its largest is 0.22 eV. Its differences between related molecules are 17% off, and 5 of the 5 that are clearly not zero have the right sign. The other methods' mean errors are PBE0-D3(BJ) 11.1% on 14, r²SCAN-D4 15.0% on 14, B2GP-PLYP-D3(BJ) 5.4% on 14, CCSD(T) 1.2% on 14.", "On 16 measured thresholds of dissociative ionisation (of halomethanes, three hydrides and three carbonyls), ωB97M-V is off by a mean of 0.25 eV (2.1%), which passes the limit of 3% that was set beforehand, as do its trends. It had no case like this one, so this counts as unchecked.", "Vertical affinities and the other thresholds have no check of their own."], "check_of_the_search": "120 of these molecules, of up to 25 atoms, were drawn at random and calculated again from other starts, with twice the search. Of 63 main-group ones, 59 kept their ionisation energies and adiabatic affinity within 0.05 eV (about 0.5% of an ionisation energy), and in 1 a value changed by over 0.2 eV or only one search found the ion. Of 57 with a transition metal, 54 kept their ionisation energies and adiabatic affinity within 0.05 eV (about 0.5% of an ionisation energy), and in none a value changed by over 0.2 eV or only one search found the ion.", "check_in_a_second_code": "Psi4 1.11 repeated ωB97M-V's single points for 56 small molecules drawn at random, from its own first guess and with no search for the electronic state. Of 99 adiabatic ionisation energies and affinities, 88 agree within 0.02 eV (about 0.2% of an ionisation energy, or 1% of an affinity), and 9 differ by over 0.1 eV. In 8 of those Psi4's total energies are the higher, as they would be if it stopped in a higher state. The median difference is 0.3 meV. ", "doubts": ["Some of these results are doubtful; see the notes after them."], "ionisation": {"vertical_ionisation_energy": {"eV": {"ωB97M-V": 10.34, "PBE0-D3(BJ)": 10.1, "r²SCAN-D4": 9.88, "B2GP-PLYP-D3(BJ)": 10.24, "CCSD(T)": 10.27}, "agreement": "They agree on its sign, and span 0.46 eV (4% of ωB97M-V's).", "of_which_eV": {"spin–orbit": 0.0}}, "adiabatic_ionisation_energy": {"the_ion_is": "rearranged", "eV": {"ωB97M-V": 9.1, "PBE0-D3(BJ)": 8.93, "r²SCAN-D4": 8.84, "B2GP-PLYP-D3(BJ)": 9.05, "CCSD(T)": 9.18}, "agreement": "They agree on its sign, and span 0.34 eV (4% of ωB97M-V's).", "of_which_eV": {"zero-point": -0.04, "spin–orbit": 0.0}}, "the_ion's_relaxation_from_the_neutral's_structure_in_ωB97M-V_eV": -1.19, "the_orbital_that_is_emptied_in_ωB97M-V": {"percent_on": {"C 2p": 61, "Sc 3d": 12, "H 1s": 10, "C 2s": 7, "Cl 3p": 4, "beyond the free atoms' filled and partly filled shells": 5}, "rms_radius_Å": 1.5, "without_that_electron_it_is_a": "doublet"}, "notes": ["Sc(vinyl)Cl2⁺ has 1 stretched or broken Sc–H bond (3.11 Å).", "A spectrum is unlikely to show the adiabatic value, since that form is so unlike the neutral, and a barrier may lie between them.", "In the search's def2-SVP, the lowest form with the neutral's bonds is a doublet 1.1 eV higher, which may not be a minimum."]}, "attachment": {"vertical_electron_affinity": {"eV": {"ωB97M-V": 0.84, "PBE0-D3(BJ)": 0.89, "r²SCAN-D4": 0.89, "B2GP-PLYP-D3(BJ)": 0.77, "CCSD(T)": 0.79}, "agreement": "They agree on its sign, and span 0.12 eV (14% of ωB97M-V's).", "of_which_eV": {"spin–orbit": 0.0}}, "adiabatic_electron_affinity": {"the_ion_is": "rearranged", "eV": {"ωB97M-V": 1.28, "PBE0-D3(BJ)": 1.26, "r²SCAN-D4": 1.21, "B2GP-PLYP-D3(BJ)": 1.18, "CCSD(T)": 1.13}, "agreement": "They agree on its sign, and span 0.15 eV (12% of ωB97M-V's).", "of_which_eV": {"zero-point": 0.03, "spin–orbit": 0.0}}, "anion's_vertical_detachment_energy": {"the_ion_is": "rearranged", "eV": {"ωB97M-V": 1.69, "PBE0-D3(BJ)": 1.66, "r²SCAN-D4": 1.63, "B2GP-PLYP-D3(BJ)": 1.57, "CCSD(T)": 1.57}, "agreement": "They agree on its sign, and span 0.12 eV (7% of ωB97M-V's).", "of_which_eV": {"spin–orbit": 0.0}}, "the_ion's_relaxation_from_the_neutral's_structure_in_ωB97M-V_eV": -0.41, "the_extra_electron's_orbital_in_the_relaxed_anion_in_ωB97M-V": {"percent_on": {"Sc 3d": 60, "Sc 4s": 25, "beyond the free atoms' filled and partly filled shells": 16}, "rms_radius_Å": 1.6, "without_that_electron_it_is_a": "singlet"}, "notes": ["Sc(vinyl)Cl2⁻ has 1 stretched or broken Sc–H bond (3.08 Å).", "A spectrum is unlikely to show the adiabatic value, since that form is so unlike the neutral, and a barrier may lie between them."]}, "breaking": {"a_threshold_is": "The least energy that an electron has to bring, for two parts at rest in their lowest forms. An ion can appear later than that, since no barrier or rate of breaking is calculated, and attachment happens only at the molecule's resonances, which aren't calculated either. A negative threshold means that the step gives out energy. To break a bond into neutrals or an ion pair, an electron usually has to excite the molecule first, which can take several eV more than the energy given. Only the breaks that are listed were calculated, and another, such as one within a ligand or the loss of H2 or HX, may need less.", "breaks": [{"parts": [{"species": "ScCl2", "name": "scandium dichloride", "spins": {"ScCl2": "doublet", "ScCl2⁺": "singlet", "ScCl2⁻": "singlet"}, "in_ωB97M-V_eV": {"adiabatic ionisation energy": 7.17, "adiabatic electron affinity": 1.57}}, {"species": "C2H3", "name": "vinyl radical", "spins": {"C2H3": "doublet", "C2H3⁺": "singlet", "C2H3⁻": "singlet"}, "in_ωB97M-V_eV": {"adiabatic ionisation energy": 8.45, "adiabatic electron affinity": 0.7}}], "thresholds": [{"bond dissociation energy at 0 K": "Sc(vinyl)Cl2 → ScCl2 + C2H3", "eV": {"ωB97M-V": 3.51, "PBE0-D3(BJ)": 3.52, "r²SCAN-D4": 3.46, "B2GP-PLYP-D3(BJ)": 3.7, "CCSD(T)": 3.89}, "agreement": "They agree on its sign, and span 0.43 eV (12% of ωB97M-V's).", "of_which_eV": {"zero-point": -0.12, "spin–orbit": 0.0}}, {"dissociative ionisation": "e⁻ + Sc(vinyl)Cl2 → ScCl2⁺ + C2H3 + 2 e⁻", "eV": {"ωB97M-V": 10.68, "PBE0-D3(BJ)": 10.54, "r²SCAN-D4": 10.39, "B2GP-PLYP-D3(BJ)": 10.71, "CCSD(T)": 10.81}, "agreement": "They agree on its sign, and span 0.42 eV (4% of ωB97M-V's).", "of_which_eV": {"zero-point": -0.1, "spin–orbit": 0.0}, "dissociation_energy_of_Sc(vinyl)Cl2⁺_into_these_in_ωB97M-V_eV": 1.58}, {"dissociative ionisation": "e⁻ + Sc(vinyl)Cl2 → ScCl2 + C2H3⁺ + 2 e⁻", "eV": {"ωB97M-V": 11.96, "PBE0-D3(BJ)": 12.22, "r²SCAN-D4": 12.21, "B2GP-PLYP-D3(BJ)": 12.27, "CCSD(T)": 12.51}, "agreement": "They agree on its sign, and span 0.55 eV (5% of ωB97M-V's).", "of_which_eV": {"zero-point": -0.17, "spin–orbit": 0.0}, "dissociation_energy_of_Sc(vinyl)Cl2⁺_into_these_in_ωB97M-V_eV": 2.86}, {"dissociative attachment": "e⁻ + Sc(vinyl)Cl2 → ScCl2⁻ + C2H3", "eV": {"ωB97M-V": 1.94, "PBE0-D3(BJ)": 2.02, "r²SCAN-D4": 2.02, "B2GP-PLYP-D3(BJ)": 2.07, "CCSD(T)": 2.13}, "agreement": "They agree on its sign, and span 0.19 eV (10% of ωB97M-V's).", "of_which_eV": {"zero-point": -0.13, "spin–orbit": 0.0}, "dissociation_energy_of_Sc(vinyl)Cl2⁻_into_these_in_ωB97M-V_eV": 3.22}, {"dissociative attachment": "e⁻ + Sc(vinyl)Cl2 → ScCl2 + C2H3⁻", "eV": {"ωB97M-V": 2.81, "PBE0-D3(BJ)": 3.0, "r²SCAN-D4": 2.99, "B2GP-PLYP-D3(BJ)": 3.1, "CCSD(T)": 3.22}, "agreement": "They agree on its sign, and span 0.41 eV (15% of ωB97M-V's).", "of_which_eV": {"zero-point": -0.14, "spin–orbit": 0.0}, "dissociation_energy_of_Sc(vinyl)Cl2⁻_into_these_in_ωB97M-V_eV": 4.09}, {"ion pair": "e⁻ + Sc(vinyl)Cl2 → ScCl2⁺ + C2H3⁻ + e⁻", "eV": {"ωB97M-V": 9.98, "PBE0-D3(BJ)": 10.01, "r²SCAN-D4": 9.93, "B2GP-PLYP-D3(BJ)": 10.11, "CCSD(T)": 10.14}, "agreement": "They agree on its sign, and span 0.21 eV (2% of ωB97M-V's).", "of_which_eV": {"zero-point": -0.12, "spin–orbit": 0.0}}]}, {"parts": [{"species": "Sc(vinyl)Cl", "name": "chloro(vinyl)scandium", "spins": {"Sc(vinyl)Cl": "doublet", "Sc(vinyl)Cl⁺": "singlet", "Sc(vinyl)Cl⁻": "singlet"}, "in_ωB97M-V_eV": {"adiabatic ionisation energy": 6.35, "adiabatic electron affinity": 0.89}, "notes": ["Sc(vinyl)Cl has 1 further Sc–C contact at a bonding distance (2.47 Å) and 1 further Sc–H contact at a bonding distance (2.19 Å)."]}, {"species": "Cl", "name": "chlorine atom", "spins": {"Cl": "doublet", "Cl⁺": "triplet", "Cl⁻": "singlet"}, "in_ωB97M-V_eV": {"adiabatic ionisation energy": 12.99, "adiabatic electron affinity": 3.59}}], "thresholds": [{"bond dissociation energy at 0 K": "Sc(vinyl)Cl2 → Sc(vinyl)Cl + Cl", "eV": {"ωB97M-V": 5.23, "PBE0-D3(BJ)": 5.21, "r²SCAN-D4": 5.34, "B2GP-PLYP-D3(BJ)": 5.3, "CCSD(T)": 5.37}, "agreement": "They agree on its sign, and span 0.16 eV (3% of ωB97M-V's).", "of_which_eV": {"zero-point": -0.05, "spin–orbit": -0.04}}, {"dissociative ionisation": "e⁻ + Sc(vinyl)Cl2 → Sc(vinyl)Cl⁺ + Cl + 2 e⁻", "eV": {"ωB97M-V": 11.58, "PBE0-D3(BJ)": 11.52, "r²SCAN-D4": 11.55, "B2GP-PLYP-D3(BJ)": 11.64, "CCSD(T)": 11.71}, "agreement": "They agree on its sign, and span 0.19 eV (2% of ωB97M-V's).", "of_which_eV": {"zero-point": -0.03, "spin–orbit": -0.04}, "dissociation_energy_of_Sc(vinyl)Cl2⁺_into_these_in_ωB97M-V_eV": 2.48}, {"dissociative ionisation": "e⁻ + Sc(vinyl)Cl2 → Sc(vinyl)Cl + Cl⁺ + 2 e⁻", "eV": {"ωB97M-V": 18.22, "PBE0-D3(BJ)": 18.19, "r²SCAN-D4": 18.36, "B2GP-PLYP-D3(BJ)": 18.18, "CCSD(T)": 18.27}, "agreement": "They agree on its sign, and span 0.18 eV (1% of ωB97M-V's).", "of_which_eV": {"zero-point": -0.05, "spin–orbit": -0.01}, "dissociation_energy_of_Sc(vinyl)Cl2⁺_into_these_in_ωB97M-V_eV": 9.12}, {"dissociative attachment": "e⁻ + Sc(vinyl)Cl2 → Sc(vinyl)Cl⁻ + Cl", "eV": {"ωB97M-V": 4.34, "PBE0-D3(BJ)": 4.34, "r²SCAN-D4": 4.41, "B2GP-PLYP-D3(BJ)": 4.41, "CCSD(T)": 4.39}, "agreement": "They agree on its sign, and span 0.07 eV (2% of ωB97M-V's).", "of_which_eV": {"zero-point": -0.07, "spin–orbit": -0.04}, "dissociation_energy_of_Sc(vinyl)Cl2⁻_into_these_in_ωB97M-V_eV": 5.63}, {"dissociative attachment": "e⁻ + Sc(vinyl)Cl2 → Sc(vinyl)Cl + Cl⁻", "eV": {"ωB97M-V": 1.64, "PBE0-D3(BJ)": 1.69, "r²SCAN-D4": 1.77, "B2GP-PLYP-D3(BJ)": 1.79, "CCSD(T)": 1.85}, "agreement": "They agree on its sign, and span 0.21 eV (13% of ωB97M-V's).", "of_which_eV": {"zero-point": -0.05, "spin–orbit": 0.0}, "dissociation_energy_of_Sc(vinyl)Cl2⁻_into_these_in_ωB97M-V_eV": 2.93}, {"ion pair": "e⁻ + Sc(vinyl)Cl2 → Sc(vinyl)Cl⁺ + Cl⁻ + e⁻", "eV": {"ωB97M-V": 7.99, "PBE0-D3(BJ)": 8.0, "r²SCAN-D4": 7.98, "B2GP-PLYP-D3(BJ)": 8.13, "CCSD(T)": 8.19}, "agreement": "They agree on its sign, and span 0.21 eV (3% of ωB97M-V's).", "of_which_eV": {"zero-point": -0.03, "spin–orbit": 0.0}}]}], "notes": ["In ωB97M-V the lowest dissociative ionisation here is e⁻ + Sc(vinyl)Cl2 → ScCl2⁺ + C2H3 + 2 e⁻, at 10.68 eV. It's the lowest in the other methods too.", "In ωB97M-V the lowest dissociative attachment here is e⁻ + Sc(vinyl)Cl2 → Sc(vinyl)Cl + Cl⁻, at 1.64 eV. It's the lowest in the other methods too."]}, "structures": [{"species": "Sc(vinyl)Cl2", "spin": "singlet", "in_ωB97X-D3(BJ)": {"parts": [{"part": "Sc", "count": 1, "Hirshfeld_charge_e": 0.64}, {"part": "vinyl", "count": 1, "distances_Å": {"Sc–C": 2.097}, "Hirshfeld_charge_e": -0.11}, {"part": "Cl", "count": 2, "distances_Å": {"Sc–Cl": 2.295}, "Hirshfeld_charge_e": -0.27}], "angles_degrees": {"C–Sc–Cl": [118], "Cl–Sc–Cl": [123]}, "zero_point_energy_eV": 1.174, "harmonic_wavenumbers_cm⁻¹": "29 72 92 113 330 354 399 482 608 890 934 1027 1221 1465 1678 2841 3182 3217", "atoms_Å": "Sc 0.000 0.000 0.000; C -2.195 -0.694 -0.765; C -1.986 -0.423 0.522; H -3.115 -1.011 -1.249; H -1.385 -0.619 -1.533; H -2.808 -0.515 1.225; Cl 1.548 -1.686 0.171; Cl 0.553 2.178 -0.468"}}, {"species": "Sc(vinyl)Cl2⁺", "spin": "doublet", "⟨S²⟩_in_ωB97M-V": 0.75, "starts_relaxed": {"by the learned potential": 26, "by DFT": 7}, "in_ωB97X-D3(BJ)": {"parts": [{"part": "Sc", "count": 1, "Hirshfeld_charge_e": 0.85, "Hirshfeld_spin": 0.1}, {"part": "vinyl", "count": 1, "distances_Å": {"Sc–C": 2.382}, "Hirshfeld_charge_e": 0.41, "Hirshfeld_spin": 0.89}, {"part": "Cl", "count": 2, "distances_Å": {"Sc–Cl": 2.209}, "Hirshfeld_charge_e": -0.13, "Hirshfeld_spin": 0.0}], "angles_degrees": {"C–Sc–Cl": [107, 112], "Cl–Sc–Cl": [122]}, "zero_point_energy_eV": 1.131, "harmonic_wavenumbers_cm⁻¹": "54 62 86 95 166 339 353 462 536 752 802 1026 1080 1385 1608 3069 3177 3190", "atoms_Å": "Sc 0.000 0.000 0.000; C -2.643 -0.292 -1.181; C -2.285 -0.671 0.027; H -2.962 -1.038 -1.918; H -2.612 0.742 -1.525; H -2.452 -1.538 0.664; Cl 1.218 -1.825 0.256; Cl 0.417 1.471 -1.604"}}, {"species": "Sc(vinyl)Cl2⁻", "spin": "doublet", "⟨S²⟩_in_ωB97M-V": 0.75, "starts_relaxed": {"by the learned potential": 26, "by DFT": 7}, "in_ωB97X-D3(BJ)": {"parts": [{"part": "Sc", "count": 1, "Hirshfeld_charge_e": 0.23, "Hirshfeld_spin": 0.93}, {"part": "vinyl", "count": 1, "distances_Å": {"Sc–C": 2.256}, "Hirshfeld_charge_e": -0.42, "Hirshfeld_spin": 0.03}, {"part": "Cl", "count": 2, "distances_Å": {"Sc–Cl": 2.415}, "Hirshfeld_charge_e": -0.4, "Hirshfeld_spin": 0.02}], "angles_degrees": {"C–Sc–Cl": [116, 119], "Cl–Sc–Cl": [125]}, "zero_point_energy_eV": 1.145, "harmonic_wavenumbers_cm⁻¹": "31 72 77 86 127 288 313 381 470 974 983 1094 1279 1443 1627 3031 3064 3122", "atoms_Å": "Sc 0.000 0.000 0.000; C -2.616 -1.513 -0.556; C -2.232 -0.329 -0.056; H -3.660 -1.831 -0.652; H -1.890 -2.251 -0.905; H -3.067 0.311 0.255; Cl 1.357 -1.831 -0.797; Cl 0.868 2.087 0.838"}}], "notes_on_the_results": {"doubts": ["ωB97M-V is 0.55 eV from CCSD(T) for e⁻ + Sc(vinyl)Cl2 → ScCl2 + C2H3⁺ + 2 e⁻ (and over 0.35 eV for 2 more thresholds), so the main value is unsure.", "In the reference determinant of CCSD(T), ScCl2⁻ is a mixture of spins (⟨S²⟩ is 0.34, against 0.00 for a pure singlet), which makes CCSD(T) less sure.", "In the reference determinant of CCSD(T), Sc(vinyl)Cl⁻ is a mixture of spins (⟨S²⟩ is 0.62, against 0.00 for a pure singlet), which makes CCSD(T) less sure."]}, "run_times": ["ωB97X-D3(BJ) relaxations of a neutral species, with its vibrations, and its single points in four functionals and with spin–orbit coupling, and its ions at that structure, its Hartree–Fock orbitals and its dipole in small fields, in PySCF, 5 runs (1 to 8 atoms): 20 to 1,412 s each on 4 vCPUs (AMD EPYC).", "CCSD(T) in a quadruple-zeta basis, in PySCF, 6 runs (8 atoms): 233 to 1,248 s each on 16 vCPUs (AMD EPYC, Intel Xeon).", "search over the ions' shapes, conformers and spins, with the learned potential OrbMol-v2, 4 runs (3 to 8 atoms): 20 to 51 s each on 4 vCPUs (AMD EPYC).", "ωB97X-D3(BJ) relaxations of a cation, with its vibrations, and its single points in four functionals and with spin–orbit coupling, in PySCF, 5 runs (1 to 8 atoms): 14 to 1,335 s each on 4 vCPUs (AMD EPYC).", "ωB97X-D3(BJ) relaxations of an anion, with its vibrations, and its single points in four functionals and with spin–orbit coupling, in PySCF, 6 runs (1 to 8 atoms): 13 to 1,365 s each on 4 vCPUs (AMD EPYC).", "CCSD(T) in a quadruple-zeta basis, in PySCF, 9 runs (3 to 7 atoms): 49 to 815 s each on 8 vCPUs (AMD EPYC, Intel Xeon).", "CCSD(T) in a quadruple-zeta basis, in PySCF, 6 runs (1 to 5 atoms): 6 to 20 s each on 4 vCPUs (AMD EPYC).", "search over shapes, conformers and spins, with the learned potential OrbMol-v2 (7 atoms): 30 s on 4 vCPUs (AMD EPYC)."]}